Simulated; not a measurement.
{"formula": "NiPtCuSn", "space_group": "Pmmm", "property": "optical response and colour of a metal", "method": {"name": "r²SCAN", "program": "dft", "known_error": "In our tests on 21 metals, its reflectance near 633 nm missed the measured one by 4 percentage points in the median, but by 19 to 28 in copper, TiN and AuAl₂, and in an earlier test by 38 in VN."}, "notes": ["The spectrum is that of independent particles, without local fields or spin–orbit coupling. The free electrons' damping isn't calculated, but taken as 0.1 eV. The transitions between bands are smeared by 0.1 eV, and their lifetimes, which would smooth peaks and dips, are left out.", "A reflectance is a flat surface's at normal incidence, and the colour is that of its mirror reflection in daylight. They and ε are means over polarisations. The film is free-standing and has that mean ε, and the sunlight is AM1.5G. The sphere is far smaller than the wavelength, and a value for a range is a mean over photon energy.", "r²SCAN puts the filled d bands of Cu too high, so any transitions from them begin too low, in a true metal by some tenths of an eV.", "The lowest plasmon is taken as the first energy at which ε₁ rises through zero with an ε₂ under 2, or under 5 if that zero is sharp. The strongest peak of energy loss can lie far higher. Over 8 eV ε₁ often grazes zero, so the plasmon can be many eV wide, and another zero could have counted. Its energy hasn't been tested against measurement."], "values": {"unscreened_plasma_energy_of_free_electrons_eV": 6.03, "least_unscreened_plasma_energy_over_polarisations_eV": 4.66, "polarisation_of_plasmon_and_onset": "along b", "lowest_plasmon_eV": 15.7, "interband_onset_eV": null, "reflectance_percent": {"450 nm": 53, "550 nm": 56, "633 nm": 59, "650 nm": 58}, "permittivity_at_633_nm": {"ε1": -2.8, "ε2": 22}, "interband_ε2": {"0.5 eV": 31, "0.75 eV": 20, "1 eV": 18, "1.25 eV": 22, "1.5 eV": 22, "2 eV": 21, "3 eV": 12, "5 eV": 8.0}, "plasmonic_quality_−ε1/ε2_at_633_nm": 0.13, "colour_CIELAB": {"L*": 80, "a*": -1, "b*": 4, "C*": 4}, "sunlight_absorbed_by_an_opaque_piece_percent": 39, "daylight_through_a_10_nm_film_percent": 24, "width_of_hyperbolic_range_eV": 0.0, "absorption_of_a_small_sphere_in_water_um2_per_um3": {"400 to 700 nm": 17, "700 to 1350 nm": 5.5}, "mean_interband_ε2_from_800_to_2500_nm": 21}, "structure": {"cell": {"a": 3.77, "b": 3.814, "c": 3.974}, "sites": [["Ni", "1a", 0, 0, 0], ["Pt", "1d", 0.5, 0, 0.5], ["Cu", "1g", 0, 0.5, 0.5], ["Sn", "1f", 0.5, 0.5, 0]], "relaxed_in": "r²SCAN", "starting_structure": "a calculated one from the Alexandria database"}, "ground_state": {"method": "r²SCAN", "program": "dft", "energy_above_hull_meV_per_atom": 82, "magnetic_order": "none"}, "notes_on_the_results": {"notes": ["The free electrons' plasma energy is 6.03 eV (4.7 along a, 7.5 along b and 5.6 along c). The plasmon is given for light polarised along b, where the crystal conducts best. That polarisation's ε₁ first rises through zero at 4.20 eV, but with an ε₂ of 8.2 that is too damped to count as a plasmon. The lowest zero that is sharp, or has little loss, is the plasmon at 15.70 eV.", "Up to 8 eV, the mean ε₂ of the transitions between bands has a local peak of 22 at 1.4 eV. For light polarised along b, the ε₂ of the transitions between bands is already over 1 at 0.3 eV, the lowest energy that is looked at, so no onset is given. A clear window, in which it stays under 1 just above the plasmon, is looked for only where the plasmon lies under 5 eV.", "At 633 nm, by axis, ε is −0.39 + 21i along a, −11 + 20i along b and 2.9 + 24i along c. Depending on the polarisation, it reflects 55% along a, 66% along b and 55% along c, a contrast of 11 points.", "The absorption of a small sphere of it in water has no strong, clear peak between 0.5 and 5 eV, but rises to 53 μm² per μm³ by 5 eV. The sphere's plasmon needs ε₁ near −3.5 and a small ε₂.", "From 4.20 eV to 6.65 eV, ε₁ is negative for one polarisation and positive for another, and that is the widest of several such stretches. But to count as hyperbolic it has to be larger in size than ε₂ in both, and no such range is 0.05 eV wide. Within that stretch it comes nearest at 6.08 eV, where ε is 0.76 + 6.3i along a, −1.6 + 7.0i along b and −1.9 + 8.7i along c."]}, "run_times": {"this_property": ["r²SCAN single point with independent-particle optics (4 atoms, 1,024 k-points, 65 bands, k·p interpolation between the k-points): 65 s on 4 vCPUs (Intel Xeon)."]}}